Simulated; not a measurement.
{"formula": "C10H8Cl2O4", "space_group": "P-1", "property": "relaxed structure and formation energy", "method": {"name": "r²SCAN+rVV10", "program": "dft", "known_error": "On molecular and organic crystals with hydrogen in our tests, none with a Hubbard U, it put 14 formation energies 0.1 eV per atom below their measured enthalpies, and made volumes 5% too small, on average. Its competing phases and elements may have used any of our builds. Put on one zero, their energies agreed within 0.13 meV per atom in nine of ten, but about one magnetic run in fifty ended in another state."}, "notes": ["The hull is built from a list of measured and predicted phases of these elements, in the same method. Most of those were relaxed by a learned potential and then loosely by DFT, which in a few left the potential's cell as it was.", "The formation energy leaves out zero-point energy, which matters with so much hydrogen.", "The cohesive energy is relative to free atoms, and not to free molecules.", "An organic compound can lie far above the hull and still keep, since its bonds change only over high barriers.", "The groups are judged by their atoms' distances, and leave out bonds to metals.", "A label such as C1 counts that element's sites, in the structure's order.", "The formation energy is relative to graphite, H₂ molecules, O₂ molecules and Cl₂ molecules.", "Our list of phases has no other structure of this formula, so none was compared.", "In a crystal of molecules, the gap in r²SCAN+rVV10 was typically 35 to 45% narrower than by G₀W₀ in our tests."], "structure": {"cell": {"a": 6.907, "b": 7.594, "c": 10.458, "alpha": 97.47, "beta": 110.09, "gamma": 88.15}, "sites": [["C", "2i", 0.1765, 0.2165, 0.2426], ["C", "2i", 0.1788, 0.6917, 0.1278], ["C", "2i", 0.2086, 0.2945, 0.3876], ["C", "2i", 0.2072, 0.1758, 0.4777], ["C", "2i", 0.2414, 0.6166, 0.3487], ["C", "2i", 0.2398, 0.4763, 0.435], ["C", "2i", 0.2395, 0.2357, 0.6147], ["C", "2i", 0.2715, 0.5355, 0.5726], ["C", "2i", 0.2733, 0.4165, 0.6626], ["C", "2i", 0.3349, 0.151, 0.0767], ["H", "2i", 0.0794, 0.7998, 0.145], ["H", "2i", 0.1176, 0.626, 0.0232], ["H", "2i", 0.1879, 0.0349, 0.4429], ["H", "2i", 0.2465, 0.0273, 0.0388], ["H", "2i", 0.2592, 0.2533, 0.0133], ["H", "2i", 0.2969, 0.6759, 0.6087], ["H", "2i", 0.3338, 0.7437, 0.1498], ["H", "2i", 0.4922, 0.1351, 0.0777], ["O", "2i", 0.0121, 0.1601, 0.1618], ["O", "2i", 0.1851, 0.5574, 0.2148], ["O", "2i", 0.287, 0.7706, 0.3949], ["O", "2i", 0.3527, 0.2098, 0.217], ["Cl", "2i", 0.237, 0.084, 0.7226], ["Cl", "2i", 0.3187, 0.4941, 0.8328]], "relaxed_in": "r²SCAN+rVV10", "before_relaxation": {"source": "a measured one from the Crystallography Open Database", "space_group": "P-1", "cell": {"a": 7.191, "b": 7.841, "c": 10.621, "alpha": 97.78, "beta": 109.04, "gamma": 91.86}, "sites": [["C", "2i", 0.1745, 0.2231, 0.2406], ["C", "2i", 0.1877, 0.6857, 0.1392], ["C", "2i", 0.2123, 0.2964, 0.3863], ["C", "2i", 0.2187, 0.1771, 0.4729], ["C", "2i", 0.2309, 0.6128, 0.3543], ["C", "2i", 0.2367, 0.4725, 0.4369], ["C", "2i", 0.2487, 0.2316, 0.6079], ["C", "2i", 0.2674, 0.525, 0.573], ["C", "2i", 0.2743, 0.4063, 0.6584], ["C", "2i", 0.3252, 0.142, 0.0777], ["H", "2i", 0.091, 0.7628, 0.1499], ["H", "2i", 0.1488, 0.6307, 0.047], ["H", "2i", 0.2027, 0.0596, 0.4397], ["H", "2i", 0.2476, 0.0331, 0.0491], ["H", "2i", 0.2624, 0.2232, 0.0206], ["H", "2i", 0.2835, 0.6423, 0.6069], ["H", "2i", 0.3134, 0.7499, 0.163], ["H", "2i", 0.4544, 0.1271, 0.072], ["O", "2i", 0.014, 0.1798, 0.1609], ["O", "2i", 0.2024, 0.5559, 0.226], ["O", "2i", 0.2507, 0.7618, 0.3995], ["O", "2i", 0.3423, 0.2063, 0.2157], ["Cl", "2i", 0.2509, 0.0786, 0.7109], ["Cl", "2i", 0.3137, 0.4774, 0.8273]]}}, "values": {"formation_energy_eV_per_atom": -0.363, "energy_above_hull_meV_per_atom": 263, "cohesive_energy_eV_per_atom": 4.94, "band_gap_eV": 3.51, "gap_is_direct": false, "least_direct_gap_eV": 3.55, "density_g_per_cm3": 1.71, "volume_Å3_per_atom": 10.64, "magnetic_order": "none", "covalent_groups_of_non_metals_per_formula_unit": {"C10H8Cl2O4": 1}, "dimensions_of_bonding": 0, "is_polar": false, "nearest_neighbours_Å": {"C–H": 1.08, "C–O": 1.21, "C–C": 1.38, "C–Cl": 1.72}, "neighbours": {"C1 and C5": "2 O at 1.21 to 1.34 Å (123 to 125° apart) and 1 C at 1.49 to 1.50 Å", "C2 and C10": "3 H at 1.09 Å and 1 O at 1.44 Å", "C3 and C6": "3 C at 1.39 to 1.50 Å", "C4 and C8": "1 H at 1.08 Å and 2 C at 1.38 to 1.39 Å (C–C–C 120 to 121°)", "C7 and C9": "2 C at 1.38 to 1.40 Å (120° apart) and 1 Cl at 1.72 Å", "H1, H2, H3, H4, H5, H6, H7 and H8": "1 C at 1.08 to 1.09 Å", "O1 and O3": "1 C at 1.21 Å", "O2 and O4": "2 C at 1.33 to 1.44 Å (115 to 116° apart)", "Cl1 and Cl2": "1 C at 1.72 Å"}, "lowest_mixture_of_other_formulas": [{"formula": "C", "share_of_atoms": 0.396}, {"formula": "(H3O)Cl", "space_group": "R3m", "share_of_atoms": 0.312, "formation_energy_eV_per_atom": -0.969, "structure_is_from": "the Materials Project"}, {"formula": "(H3O)Cl·2H2O", "space_group": "Cc", "share_of_atoms": 0.229, "formation_energy_eV_per_atom": -1.036, "structure_is_from": "the Materials Project"}, {"formula": "CO2", "space_group": "Pa-3", "share_of_atoms": 0.062, "formation_energy_eV_per_atom": -1.384, "structure_is_from": "the Materials Project"}], "energy_above_that_mixture_meV_per_atom": 263}, "measured": ["Measured at 295 K: a = 7.191 Å, b = 7.841 Å, c = 10.621 Å, α = 97.78°, β = 109.04° and γ = 91.86° (Sun, Acta Crystallographica E, 2012; COD 2233971). The relaxed volume is 8.6% smaller. In the measured cell, the relaxed fractional coordinates put the farthest atom 0.31 Å from its measured place.", "Measured: volume 11.64 Å³/atom (295 K, diffraction)."], "notes_on_the_results": {"notes": ["DFT reaches this structure both by itself and after a learned potential has taken the relaxation's first steps. No distortion of lower symmetry was looked for, except any that an order of spins or orbitals brings, so the crystal may be unstable against one.", "Its volume ends 9% smaller than in the measured structure from which it began. The calculation leaves out thermal and zero-point expansion.", "The strongest bonds, judged by their lengths, form separate C₁₀H₈O₄Cl₂ groups, and the shortest contact between those is H–O at 2.15 Å. Between atoms other than H it is C–O at 3.17 Å.", "No moments survive from a start with parallel spins.", "The band gap is indirect, from a point near k = (0.2, 0.22, 0.34) to the zone-boundary point k = (0.5, 0, −0.5). The least direct gap lies at a point near k = (0.31, 0.2, −0.67). Here k is in the reciprocal axes of the conventional cell."]}, "run_times": {"relaxation_and_ground_state": ["The learned potential PET-MAD, first guess at the structure, which DFT may not use (48 atoms): 31 s on 4 vCPUs (Intel Xeon).", "r²SCAN+rVV10 single point, 2 runs (48 atoms, 24 k-points, spin-polarised): 21 to 30 s each on 16 vCPUs (Intel Xeon).", "r²SCAN+rVV10 relaxation, 5 runs (48 atoms): from 18 s (24 k-points, 2 steps) to 57 s (24 k-points, 15 steps) on 16 vCPUs (Intel Xeon), summing to 2.5 min.", "r²SCAN+rVV10 single point with band energies, 3 runs (48 atoms, 24 k-points): from 16 s (bands at 15 k-points) to 62 s (bands at 107 k-points) on 16 vCPUs (Intel Xeon), summing to 1.8 min.", "Together these used 85 vCPU-minutes."]}}